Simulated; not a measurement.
{"material": "amorphous SiO₂/largely crystalline HfO₂ with an oxide layer of 50% Al and 50% Bi", "family": "dipole layers between amorphous silica and largely crystalline hafnia", "design": {"dopant": "Bi", "codopant": "Al", "share": 50}, "added_cations_1e14_per_cm2": {"Al": 3.63, "Bi": 3.63}, "method": "Learned potentials made this structure. NEP89 quenched the two films, and PET-MAD relaxed them, and then, with every mass set to 25 u, melted the middle of the stack at 5000 K, held it at 3200 K for 4.5 ps, cooled it to 1400 K in 9 ps and then to 100 K, and relaxed it. r²SCAN at 500 eV (PAW, Γ point, dipole correction) then relaxed it for up to 12 steps, towards 0.12 eV/Å. Atoms tagged 0 stayed where the potentials put them, and those tagged 2 moved as one body. The undoped stacks' and crystalline oxides' values were calculated beforehand in the DFT code, with the same PAW files. A threshold shift is the vacuum step of a blank, which is the same stack with a layer of HfO₂, less this stack's.", "check_against_measurements": "This method missed its check: for six elements, differences between mean shifts were 0.32 V off, where 0.25 was allowed and predicting no change gives 0.44. That supports a large change's direction, and not its size. The other quantities are unchecked. Measured with Al alone, in other stacks: +40 mV for each 10¹⁴/cm² (Suarez-Segovia et al., IEEE Electron Device Letters), and +0.12 V for 0.56 nm of its oxide (Zheng et al., IEEE Transactions on Electron Devices, 2022). No measured shift was compared for Bi.", "limits": "There is no silicon channel, gate metal or fixed charge, and the layer was put at the interface by hand. The potentials have no explicit long-range electrostatics. PET-MAD's energies favour large dipoles more than r²SCAN's do, so it probably exaggerates differences between layers. The slab's free faces can set its gap. The melt's height is fixed by an assumed volume for each oxide, which the added thickness mostly repeats.", "note": "This is one small glass. Its step scatters from glass to glass by 0.6 to 1.2 V, depending on the layer, so only the mean of many is a prediction. A state's shares are as the DFT code divides it among the atoms, and another division would give other shares.", "zero_of_the_shifts": "The blank only adds HfO₂ to HfO₂, which should shift nothing, yet its vacuum step lies 0.26 ± 0.05 V from that of the stack with no layer, for an unknown cause. So the zero of these shifts is unsure by about that much, and those from the blank were mostly more negative than the measured ones.", "threshold_shift_of_all_cells_V": {"mean": -0.333, "standard_error": 0.073, "cells": 126, "mean_from_the_stack_with_no_layer": -0.07}, "r2SCAN": {"vacuum_step_hafnia_less_silica_eV": -2.037, "slab_gap_eV": 3.738, "highest_filled_state_shares": {"O": 0.96, "Si": 0.02, "Hf": 0.01, "Bi": 0.0, "Al": 0.01}, "lowest_empty_state_shares": {"O": 0.39, "Si": 0.01, "Hf": 0.6, "Bi": 0.0, "Al": 0.0}, "threshold_shift_V": 0.113, "largest_force_left_eV_per_angstrom": 0.111, "dopants": {"Al": {"effective_coordination_number": 4.41, "oxygen_bond_angstrom": 1.848, "share_of_its_oxygens_on_Si": 0.56, "share_of_its_oxygens_on_Hf": 0.61}, "Bi": {"effective_coordination_number": 3.9, "oxygen_bond_angstrom": 2.224, "share_of_its_oxygens_on_Si": 0.6, "share_of_its_oxygens_on_Hf": 0.53}}, "Si_O_Si_bridges": 36, "oxygens_on_one_Si": 24, "O_O_bonds": 0}, "structure_from_the_learned_potentials": {"cell_angstrom": [10.5, 10.5, 29.0], "elements": "O O O O O Si O Si O O O O Si O Si O Si O Si O O O O Si O Si Si Si O Si O O O Si O Si Si O Si Si O O Si O O Si O Si O O O O O O O Si Si O O O O Si O O O O O O Si O O Si O O O O Hf O Hf Hf Hf Hf O O O O O O O Hf O O O O O O Hf O Hf Hf O O O O O O Hf O O O O Hf O Hf O O O Hf O Hf O O O O Hf O O O O O Hf Hf Hf O O Hf Hf O O Hf O Hf Hf Hf O Bi O O O Bi O Al O O O Al Al O O Al O O Bi Bi", "tags": "11101000101010011001111111101001000111111101001000110011101000000100001011211122222121222121112122121111212211212121222222112212221211111211211211111111111111111111", "positions_angstrom": [[4.157, 1.909, 10.229], [7.816, 8.625, 14.874], [5.082, 7.237, 10.436], [7.817, 4.798, 7.969], [1.41, 5.089, 14.146], [1.522, 1.25, 6.219], [5.402, 3.393, 7.712], [4.64, 0.647, 6.35], [5.243, 2.821, 12.562], [2.52, 8.545, 5.398], [3.933, 4.956, 9.676], [1.077, 5.396, 6.699], [4.414, 0.507, 9.458], [9.558, 6.74, 7.93], [8.636, 4.002, 6.813], [9.311, 1.059, 9.13], [9.115, 7.655, 15.071], [3.071, 0.876, 6.104], [10.462, 2.067, 8.572], [0.711, 1.341, 14.092], [9.73, 6.728, 13.817], [7.479, 6.548, 9.707], [2.729, 3.341, 11.982], [10.337, 5.187, 13.691], [9.673, 5.145, 9.873], [10.255, 3.866, 18.465], [2.074, 1.431, 14.922], [1.106, 8.886, 6.116], [0.065, 4.58, 12.17], [4.436, 5.568, 5.717], [0.708, 10.421, 5.656], [0.491, 2.929, 9.88], [4.964, 9.688, 5.716], [10.241, 6.297, 6.511], [1.336, 2.779, 5.613], [6.444, 9.816, 11.606], [3.666, 6.44, 10.417], [5.528, 9.454, 12.864], [3.875, 2.225, 11.86], [10.434, 9.217, 17.158], [2.619, 7.494, 9.692], [0.101, 8.092, 18.379], [2.011, 4.146, 6.245], [9.18, 10.149, 17.655], [1.316, 8.785, 7.742], [4.153, 4.334, 8.197], [3.173, 6.132, 11.918], [5.995, 3.208, 6.188], [0.04, 7.7, 5.733], [4.352, 5.691, 7.338], [0.195, 2.266, 18.545], [5.722, 5.526, 20.131], [7.597, 3.036, 6.082], [9.241, 5.176, 5.844], [3.034, 10.158, 9.385], [10.048, 3.905, 10.796], [6.609, 7.048, 10.959], [9.753, 3.099, 7.554], [7.28, 8.499, 11.246], [5.626, 4.54, 5.323], [3.855, 8.33, 7.637], [4.02, 8.399, 6.008], [4.667, 7.1, 5.272], [5.421, 1.825, 5.584], [1.115, 1.322, 7.764], [7.515, 0.555, 11.784], [2.792, 3.655, 7.598], [5.012, 0.698, 7.934], [2.661, 8.774, 8.66], [3.067, 4.83, 5.203], [5.609, 10.254, 10.251], [8.626, 5.834, 8.899], [1.22, 10.193, 17.637], [2.804, 2.988, 18.75], [2.238, 1.981, 23.795], [6.975, 2.755, 16.446], [3.892, 9.767, 19.67], [6.729, 0.16, 17.254], [7.487, 8.378, 23.368], [2.236, 5.792, 22.273], [0.487, 8.379, 23.371], [0.488, 3.128, 23.37], [7.488, 6.905, 21.98], [0.805, 5.051, 18.072], [0.486, 9.63, 21.786], [8.429, 0.84, 15.275], [0.488, 1.657, 21.981], [5.738, 7.233, 23.794], [0.488, 4.38, 21.788], [3.818, 4.374, 19.662], [9.235, 9.672, 23.742], [3.785, 0.495, 17.916], [1.74, 2.0, 16.439], [5.74, 0.988, 14.702], [9.236, 1.981, 23.794], [9.288, 10.45, 20.182], [3.988, 8.378, 23.372], [7.486, 1.656, 21.98], [3.537, 9.271, 16.613], [5.736, 5.792, 22.272], [4.564, 3.121, 16.554], [8.86, 6.498, 16.167], [3.842, 5.761, 18.156], [5.416, 3.007, 19.414], [2.237, 7.232, 23.797], [9.27, 4.265, 19.7], [5.736, 0.543, 22.27], [9.237, 7.231, 23.796], [5.712, 0.152, 20.016], [2.434, 7.665, 16.776], [3.985, 4.378, 21.789], [1.914, 6.726, 18.498], [7.486, 9.629, 21.785], [8.632, 1.679, 17.124], [3.985, 9.628, 21.787], [2.332, 5.669, 20.212], [2.234, 9.673, 23.745], [2.236, 0.543, 22.271], [0.487, 6.906, 21.981], [9.237, 0.543, 22.269], [5.737, 1.982, 23.795], [5.736, 4.424, 23.747], [2.277, 8.389, 19.758], [9.278, 3.651, 17.122], [7.487, 3.128, 23.371], [3.987, 1.656, 21.982], [4.558, 8.484, 18.296], [3.987, 6.904, 21.984], [7.485, 4.379, 21.787], [2.234, 4.423, 23.748], [7.754, 4.874, 16.202], [9.237, 5.792, 22.272], [7.27, 3.89, 19.746], [7.601, 1.932, 18.87], [6.141, 6.373, 16.36], [0.612, 9.625, 19.734], [5.534, 1.86, 17.767], [9.236, 4.421, 23.744], [2.143, 0.488, 19.994], [5.843, 6.714, 18.27], [5.737, 9.674, 23.744], [7.52, 9.978, 19.234], [5.346, 3.03, 14.538], [3.987, 3.127, 23.372], [6.636, 6.115, 12.261], [5.563, 6.52, 14.078], [3.598, 0.808, 12.602], [5.088, 9.198, 15.412], [6.631, 4.594, 14.534], [2.7, 4.145, 16.133], [3.125, 2.616, 14.524], [2.752, 4.788, 12.944], [2.909, 0.005, 15.016], [9.364, 4.104, 14.474], [7.17, 5.052, 18.167], [6.834, 10.106, 15.431], [4.486, 10.445, 13.88], [10.321, 8.644, 15.676], [4.044, 4.873, 14.272], [1.885, 1.57, 18.206], [8.747, 3.035, 11.258], [7.156, 8.118, 18.929], [9.265, 1.965, 13.603], [7.567, 1.779, 10.06]]}, "structure_after_r2SCAN": {"cell_angstrom": [10.5, 10.5, 29.0], "elements": "O O O O O Si O Si O O O O Si O Si O Si O Si O O O O Si O Si Si Si O Si O O O Si O Si Si O Si Si O O Si O O Si O Si O O O O O O O Si Si O O O O Si O O O O O O Si O O Si O O O O Hf O Hf Hf Hf Hf O O O O O O O Hf O O O O O O Hf O Hf Hf O O O O O O Hf O O O O Hf O Hf O O O Hf O Hf O O O O Hf O O O O O Hf Hf Hf O O Hf Hf O O Hf O Hf Hf Hf O Bi O O O Bi O Al O O O Al Al O O Al O O Bi Bi", "tags": "11101000101010011001111111101001000111111101001000110011101000000100001011211122222121222121112122121111212211212121222222112212221211111211211211111111111111111111", "positions_angstrom": [[4.222, 1.893, 10.19], [7.981, 8.462, 14.804], [5.11, 7.244, 10.501], [7.817, 4.798, 7.969], [1.544, 4.955, 14.148], [1.522, 1.25, 6.219], [5.402, 3.393, 7.712], [4.64, 0.647, 6.35], [5.394, 2.71, 12.484], [2.52, 8.545, 5.398], [3.964, 4.969, 9.678], [1.077, 5.396, 6.699], [4.454, 0.478, 9.444], [9.558, 6.74, 7.93], [8.636, 4.002, 6.813], [9.291, 1.096, 9.146], [9.278, 7.492, 14.99], [3.071, 0.876, 6.104], [10.462, 2.067, 8.572], [0.9, 1.196, 13.975], [9.875, 6.584, 13.731], [7.447, 6.514, 9.676], [2.854, 3.272, 11.971], [10.491, 5.055, 13.64], [9.671, 5.151, 9.884], [10.44, 3.652, 18.358], [2.25, 1.258, 14.826], [1.106, 8.886, 6.116], [0.257, 4.549, 12.104], [4.436, 5.568, 5.717], [0.708, 10.421, 5.656], [0.539, 2.938, 9.846], [4.964, 9.688, 5.716], [10.241, 6.297, 6.511], [1.336, 2.779, 5.613], [6.56, 9.804, 11.528], [3.695, 6.445, 10.426], [5.698, 9.396, 12.81], [3.988, 2.155, 11.819], [10.628, 9.008, 17.058], [2.646, 7.494, 9.704], [0.282, 7.874, 18.269], [2.011, 4.146, 6.245], [9.384, 9.948, 17.556], [1.316, 8.785, 7.742], [4.153, 4.334, 8.197], [3.212, 6.104, 11.926], [5.995, 3.208, 6.188], [0.04, 7.7, 5.733], [4.352, 5.691, 7.338], [0.352, 2.038, 18.41], [5.898, 5.275, 20.04], [7.597, 3.036, 6.082], [9.241, 5.176, 5.844], [3.064, 10.141, 9.405], [10.12, 3.912, 10.771], [6.66, 7.062, 10.951], [9.753, 3.099, 7.554], [7.396, 8.497, 11.145], [5.626, 4.54, 5.323], [3.855, 8.33, 7.637], [4.02, 8.399, 6.008], [4.667, 7.1, 5.272], [5.421, 1.825, 5.584], [1.115, 1.322, 7.764], [7.607, 0.555, 11.722], [2.792, 3.655, 7.598], [5.012, 0.698, 7.934], [2.661, 8.774, 8.66], [3.067, 4.83, 5.203], [5.681, 10.246, 10.211], [8.626, 5.834, 8.899], [1.429, 9.966, 17.525], [2.952, 2.756, 18.663], [2.41, 1.679, 23.695], [7.173, 2.582, 16.345], [4.075, 9.543, 19.563], [6.926, -0.041, 17.144], [7.66, 8.076, 23.268], [2.408, 5.49, 22.173], [0.659, 8.077, 23.271], [0.66, 2.826, 23.27], [7.66, 6.603, 21.88], [0.982, 4.845, 17.989], [0.659, 9.328, 21.686], [8.611, 0.671, 15.164], [0.66, 1.355, 21.881], [5.91, 6.931, 23.694], [0.66, 4.078, 21.688], [3.997, 4.121, 19.56], [9.407, 9.37, 23.642], [3.964, 0.282, 17.815], [1.896, 1.791, 16.343], [5.868, 0.854, 14.676], [9.408, 1.679, 23.694], [9.46, 10.2, 20.087], [4.16, 8.076, 23.272], [7.658, 1.354, 21.88], [3.706, 9.069, 16.508], [5.909, 5.49, 22.172], [4.745, 2.981, 16.479], [9.042, 6.327, 16.086], [4.031, 5.529, 18.068], [5.6, 2.776, 19.277], [2.409, 6.93, 23.697], [9.447, 4.035, 19.593], [5.908, 0.241, 22.17], [9.409, 6.929, 23.696], [5.892, -0.105, 19.939], [2.637, 7.441, 16.676], [4.157, 4.076, 21.689], [2.121, 6.509, 18.406], [7.659, 9.327, 21.685], [8.838, 1.487, 17.022], [4.157, 9.326, 21.687], [2.515, 5.415, 20.112], [2.407, 9.371, 23.645], [2.408, 0.241, 22.171], [0.66, 6.604, 21.881], [9.409, 0.241, 22.169], [5.909, 1.68, 23.695], [5.908, 4.122, 23.647], [2.451, 8.153, 19.674], [9.471, 3.464, 17.01], [7.659, 2.826, 23.271], [4.159, 1.354, 21.882], [4.73, 8.261, 18.203], [4.159, 6.602, 21.884], [7.657, 4.077, 21.687], [2.406, 4.121, 23.648], [7.946, 4.691, 16.099], [9.409, 5.49, 22.172], [7.452, 3.654, 19.628], [7.784, 1.706, 18.753], [6.337, 6.211, 16.285], [0.788, 9.38, 19.64], [5.724, 1.663, 17.617], [9.409, 4.119, 23.644], [2.309, 0.243, 19.892], [6.023, 6.486, 18.192], [5.91, 9.372, 23.644], [7.701, 9.761, 19.122], [5.509, 2.904, 14.461], [4.159, 2.825, 23.272], [6.77, 6.13, 12.252], [5.687, 6.408, 14.064], [3.739, 0.717, 12.53], [5.267, 9.021, 15.339], [6.784, 4.472, 14.45], [2.86, 3.968, 16.067], [3.314, 2.441, 14.467], [2.863, 4.719, 12.914], [3.076, -0.174, 14.92], [9.515, 3.941, 14.373], [7.356, 4.846, 18.071], [6.99, 9.932, 15.331], [4.619, 10.343, 13.803], [10.507, 8.46, 15.57], [4.182, 4.728, 14.217], [2.053, 1.333, 18.092], [8.831, 3.054, 11.291], [7.329, 7.899, 18.851], [9.451, 1.79, 13.488], [7.577, 1.876, 10.07]]}, "run_times": ["melt and quench of 2 cells with the learned potential PET-MAD, 64 runs (164 atoms): 3,528 to 5,524 s each on 4 vCPUs (AMD EPYC).", "r²SCAN relaxation, 128 runs (164 atoms): 132 to 892 s each on 16 vCPUs (AMD EPYC, Intel Xeon).", "HSE06 single point, 4 runs (164 atoms): 434 to 742 s each on 16 vCPUs (AMD EPYC, Intel Xeon)."]}